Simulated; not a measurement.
{"formula": "Co2PtSe6", "space_group": "C2/m", "property": "band gap", "method": {"name": "HSE06, without phonons or spin–orbit coupling, but for the values that name the coupling", "program": "dft", "known_error": "In our tests HSE06 closed several narrow gaps, of up to 0.3 eV, and an optical one of 0.75 eV. A zero can also be false where the real crystal has a lower symmetry."}, "notes": ["The calculation keeps the crystal's symmetry, so it could miss a gap that needs orbitals or charges to order, or atoms to pair."], "caution": "The crystal's structure or ground state is in some doubt; see the notes after the results.", "structure": {"cell": {"a": 14.952, "b": 3.528, "c": 6.882, "beta": 101.61}, "sites": [["Co", "4i", 0.3281, 0, 0.6521], ["Pt", "2a", 0, 0, 0], ["Se", "4i", 0.17, 0, 0.1124], ["Se", "4i", 0.1684, 0, 0.5742], ["Se", "4i", 0.4905, 0, 0.7435]], "relaxed_in": "r²SCAN+rVV10", "starting_structure": "a calculated one from the Alexandria database"}, "values": {"band_gap_eV": 0.0, "band_gap_with_spin_orbit_eV": 0.0}, "ground_state": {"method": "r²SCAN+rVV10", "program": "dft", "energy_above_hull_meV_per_atom": 78, "band_gap_eV": 0.0, "band_gap_with_spin_orbit_eV": 0.0, "magnetic_order": "none"}, "notes_on_the_results": {"notes": ["When HSE06 is made self-consistent with spin–orbit coupling, there is still no gap.", "The remaining notes are on the crystal's structure and ground state.", "Started from a learned potential's guess instead, DFT relaxes the crystal into another form, with space group C2/m and 18.60 Å³ per atom, which is 38 meV per atom lower, and which the energy above the hull doesn't count."]}, "run_times": {"this_property": ["HSE06 single point with band energies (9 atoms, 96 k-points, bands at 10 k-points): 40 s on 16 vCPUs (AMD EPYC).", "HSE06 single point (9 atoms, 96 k-points): 28 s on 16 vCPUs (AMD EPYC).", "r²SCAN+SOC single point with band energies (9 atoms, 160 k-points, with a search for the band edges over many further k-points): 25 s on 16 vCPUs (AMD EPYC).", "HSE06+SOC single point with band energies (9 atoms, 96 k-points, bands at 2 k-points): 3.3 min on 32 vCPUs (AMD EPYC).", "r²SCAN single point (9 atoms, 60 k-points): 7 s on 4 vCPUs (Intel Xeon).", "r²SCAN single point (9 atoms, 600 k-points): 16 s on 16 vCPUs (AMD EPYC).", "r²SCAN single point with band energies (9 atoms, 288 k-points, bands at 348 k-points): 21 s on 16 vCPUs (AMD EPYC).", "Together these used 2.3 vCPU-hours."]}}